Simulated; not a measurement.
{"material": "amorphous Ga₂₂S₃₀Se₂₇Te₂₁", "nominal_atomic_percent": {"Ga": 22.0, "S": 30.0, "Se": 27.0, "Te": 21.0}, "how_its_cells_were_made": "A learned potential (a NEP) cooled 6 melts of about 100 atoms (starting temperature 1200 K) at 0.7 K/ps, under 0.3 GPa, and another, PET-MAD, annealed them. VASP, in r²SCAN+rVV10 without spin, then relaxed each glass's atoms and volume at 0 K. The melts were cooled under a load, which was chosen to bring six trial glasses near their measured densities. So fast a quench leaves more disorder than a real glass has, and the composition may really crystallise or unmix.", "cell": "Number 4 of 6. One cell's values scatter about the glass's.", "atoms_in_the_cell": {"Ga": 22, "S": 30, "Se": 27, "Te": 21}, "structure": {"method": "A learned potential's quench, last relaxed in r²SCAN+rVV10 by our DFT code.", "cubic_cell_side_angstrom": 14.141, "positions_angstrom": {"Ga": [[3.99, 14.07, 1.3], [10.25, 4.97, 8.73], [1.14, 13.85, 3.35], [4.07, 5.0, 10.31], [4.17, 0.71, 5.4], [5.6, 4.33, 5.09], [0.11, 10.11, 9.23], [8.9, 3.21, 5.78], [3.37, 2.7, 3.28], [7.95, 6.7, 6.63], [12.68, 13.64, 1.15], [11.34, 1.6, 7.21], [12.89, 13.61, 8.75], [13.35, 3.09, 9.03], [0.49, 6.17, 9.25], [1.28, 2.13, 0.72], [13.48, 1.03, 12.1], [2.89, 7.85, 8.27], [7.03, 12.89, 6.6], [6.86, 3.85, 8.5], [2.78, 11.76, 5.85], [1.09, 4.64, 12.28]], "S": [[8.02, 2.22, 7.58], [11.21, 6.91, 9.45], [7.4, 3.41, 4.11], [2.68, 5.57, 8.58], [2.07, 11.05, 9.87], [10.4, 9.11, 2.38], [8.24, 5.14, 9.82], [3.43, 1.81, 0.16], [7.95, 12.1, 8.62], [6.45, 10.93, 5.52], [2.02, 13.96, 5.51], [3.72, 3.05, 5.56], [4.87, 0.97, 3.23], [13.73, 7.87, 0.89], [0.07, 6.42, 11.39], [9.75, 5.32, 6.49], [11.04, 2.87, 9.26], [4.74, 5.89, 3.65], [8.23, 8.63, 7.77], [8.85, 13.76, 5.56], [13.15, 13.19, 3.29], [6.04, 5.49, 7.05], [0.34, 0.2, 13.98], [5.25, 14.1, 7.16], [3.35, 4.83, 12.4], [13.67, 1.3, 7.59], [0.63, 8.2, 8.05], [5.04, 3.07, 9.6], [1.17, 2.03, 3.03], [13.41, 4.96, 7.84]], "Se": [[8.67, 4.29, 12.68], [6.09, 13.0, 0.62], [0.87, 9.73, 0.91], [6.19, 10.99, 9.35], [9.48, 12.4, 2.19], [8.24, 7.84, 14.07], [0.74, 2.59, 10.84], [10.56, 13.7, 8.19], [4.28, 8.58, 6.49], [7.82, 7.47, 4.3], [12.77, 9.52, 11.05], [7.14, 1.6, 0.43], [13.37, 13.11, 10.96], [4.67, 11.58, 4.3], [0.17, 4.17, 0.26], [13.51, 7.7, 3.08], [2.5, 12.41, 2.02], [11.01, 2.4, 5.06], [5.43, 9.38, 1.32], [2.23, 12.47, 8.16], [4.23, 4.47, 1.98], [10.19, 7.54, 12.82], [11.04, 1.25, 1.13], [1.14, 10.24, 4.92], [13.58, 11.63, 7.39], [12.05, 11.48, 0.12], [3.92, 8.84, 10.24]], "Te": [[11.02, 1.86, 12.8], [5.7, 11.03, 13.25], [10.35, 7.29, 3.9], [8.1, 0.04, 3.37], [3.0, 8.67, 4.25], [5.79, 7.08, 10.42], [6.49, 6.09, 13.24], [2.19, 9.36, 12.94], [8.55, 10.4, 3.61], [1.4, 6.37, 3.87], [4.02, 7.65, 0.15], [11.06, 10.78, 6.96], [9.85, 11.73, 13.1], [11.21, 4.81, 13.03], [9.17, 8.04, 10.02], [11.89, 8.25, 6.09], [7.53, 0.32, 10.71], [5.24, 12.92, 10.85], [7.98, 3.95, 1.03], [6.03, 2.14, 12.18], [10.67, 10.76, 10.41]]}}, "density": {"method": "The volume that VASP's r²SCAN+rVV10 gave after the learned potential's quench.", "known_error": "It was about 4% under the measured density in 32 chalcogenide glasses and films.", "g_per_cm3": 4.29}, "thermal_conductivity": {"method": "Calculated by the harmonic theory of Allen and Feldman, in r²SCAN+rVV10 without spin, by our plane-wave PAW DFT code. That relaxed the cell's atoms again at its volume, to 0.003 eV/Å, and found its force constants by perturbation theory, at 420 eV and Γ. They were interpolated to 4×4×4 wavevectors. The long-ranged forces of the Born charges are left out in this cell, where the filled and empty levels at that k-point, which may be a defect's, lie within 0.5 eV, and the levels there are smeared by 0.05 eV. A mode's diffusivity sums its couplings to the others by the heat flux, and we gave that sum's delta function a Gaussian's standard deviation of 0.44 meV, which is four spacings of the lower half of the modes. The modes have Bose–Einstein statistics, and the structure is frozen at every temperature. Anharmonicity, the long free paths of sound waves, any electrons' heat and a film's interfaces are left out.", "known_error": "It usually reads low, and it failed its check on changes. For about 35 chalcogenide glasses and films at room temperature, it gave a median of about 0.75 of the measured value, and 0.6 to 1.15 for eight in ten. Most bulk selenides read about 0.7, as did Ge₂Sb₂Te₅, the best-measured film, while one laboratory's films and two Te-rich glasses mostly read high. It followed the changes among bulk Ge–Ga–Se glasses, but among like tellurides it did worse than assuming none. Other temperatures are unchecked, and many such glasses soften or crystallise below 600 K.", "at_300_k_w_per_m_k": 0.158, "along_x_y_and_z_at_300_k_w_per_m_k": [0.158, 0.169, 0.148], "by_temperature_w_per_m_k": {"100 K": 0.141, "150 K": 0.15, "200 K": 0.155, "250 K": 0.157, "300 K": 0.158, "400 K": 0.16, "500 K": 0.16, "600 K": 0.161}}, "run_times": ["r²SCAN+rVV10 relaxation, perturbation theory and Allen–Feldman sums in our DFT code (100 atoms): 2,652 s on 16 vCPUs (AMD EPYC)."]}